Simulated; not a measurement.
{"formula": "Tl3Dy3HfS8", "space_group": "R-3m", "property": "electric field gradients and quadrupole couplings", "method": {"name": "r²SCAN+rVV10", "program": "our DFT code", "known_error": "In our tests on 74 crystals, 83 quadrupole couplings of various elements lay typically 10% from the measured ones, and within 25% four times in five, though small ones can be far off."}, "notes": ["The gradients are for atoms at rest. Vzz is the tensor's principal value of largest size. A coupling is the size of eQVzz/h, for the isotope's tabulated quadrupole moment Q (Stone, IAEA, INDC(NDS)-0833, 2021). A site's number counts its element's sites in the structure's order.", "Spin–orbit coupling is left out, which can move the gradients at and beside Tl and Hf. In our tests it moved some heavy elements' by next to nothing, and Bi's in Bi₂Se₃ by over half.", "We haven't compared a gradient at Tl with measurement, so the known error doesn't cover it.", "Any hyperfine field from the 4f moments of Dy is left out.", "The remaining notes are on the crystal's structure and ground state.", "Dy is calculated as trivalent, with its 4f electrons held in the core, so their moment and levels are left out. Its PAW file is pslibrary's, regenerated with an added f projector that was set by agreement with VASP.", "The gap in r²SCAN+rVV10 is typically 20 to 30% too narrow, by our tests.", "The ground state's values with spin–orbit coupling are our DFT code's without it, plus the changes that VASP finds in r²SCAN, since our DFT code can't add it with our PAW files that hold 4f electrons in the core."], "values": {"sites": {"Tl": {"Vzz_1e21_V_per_m2": -8.99, "asymmetry": 0.1}, "Dy": {"Vzz_1e21_V_per_m2": null}, "Hf": {"Vzz_1e21_V_per_m2": 0.69, "asymmetry": 0.0, "isotope": "177Hf", "quadrupole_coupling_size_MHz": 56.5, "highest_NQR_line_MHz": 12.1}, "S1": {"Vzz_1e21_V_per_m2": 1.82, "asymmetry": 0.0, "Vzz_axis": "along c", "isotope": "33S", "quadrupole_coupling_size_MHz": 3.05, "highest_NQR_line_MHz": 1.53}, "S2": {"Vzz_1e21_V_per_m2": -1.05, "asymmetry": 0.52, "Vzz_axis": "at right angles to c", "isotope": "33S", "quadrupole_coupling_size_MHz": 1.75, "highest_NQR_line_MHz": 0.916}}}, "structure": {"cell": {"a": 7.809, "c": 22.543}, "sites": [["Tl", "9d", 0.5, 0, 0.5], ["Dy", "9e", 0.5, 0, 0], ["Hf", "3a", 0, 0, 0], ["S", "6c", 0, 0, 0.2667], ["S", "18h", 0.1575, 0.8425, 0.0643]], "relaxed_in": "r²SCAN+rVV10", "starting_structure": "a calculated one from the Alexandria database"}, "ground_state": {"method": "r²SCAN+rVV10", "program": "our DFT code", "energy_above_hull_meV_per_atom": 9, "magnetic_order_without_4f_moments": "none"}, "notes_on_the_results": {"notes": ["In 10²¹ V/m², Vzz comes out as +5.45 (asymmetry 0.18) at Dy. That isn't given as a value, since the 4f electrons are frozen as a round shell, which leaves out their own gradient.", "By Löwdin's projections, S1's p orbital along the axis of Vzz holds 1.55 electrons, and the two across it 1.60 each on average; S2's p orbital along the axis of Vzz holds 1.59 electrons, and the two across it 1.58 each on average. These counts move charge from anions to cations, so they compare only between sites with like neighbours, and to about 0.03 electron. In our tests an imbalance of under 0.2 electron followed the gradient poorly."]}, "run_times": {"this_property": ["Our DFT code, r²SCAN+rVV10 single point with electric field gradients (15 atoms, 100 k-points): 17 s on 4 vCPUs (AMD EPYC).", "Our DFT code, r²SCAN+rVV10 single point (15 atoms, 100 k-points): 22 s on 4 vCPUs (AMD EPYC).", "Together these used 2.6 vCPU-minutes."]}}